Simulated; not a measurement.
{"formula": "MgAl2", "space_group": "I4_1/amd", "property": "plasma frequency and Fermi velocity", "method": {"name": "r²SCAN", "program": "The DFT code and BoltzTraP2 26.3.1", "known_error": "In our tests on 28 metals, its plasma frequencies missed the measured ones by 13% in the median and were mostly too high, most of all in the magnets Fe and FeSn, at 1.7 and 2.6 times the measured."}, "notes": ["BoltzTraP2 interpolated the bands from 5225 irreducible k-points. The sums over the Fermi surface are at 300 K, without spin–orbit coupling. The plasma frequency is Drude's, unscreened. All electrons are taken to have one mean free path λ, which isn't calculated. Correlations that make electrons heavier are left out.", "The remaining notes are on the crystal's structure and ground state.", "A real form can lie above another if it is made at high pressure or temperature. DFT can also misrank two forms, as r²SCAN puts rutile above anatase, and hcp Co above bcc."], "caution": "The crystal's structure or ground state is in some doubt; see the notes after the results.", "structure": {"origin_choice": 2, "cell": {"a": 4.142, "c": 24.957}, "sites": [["Mg", "8e", 0, 0.25, 0.2932], ["Al", "8e", 0, 0.25, 0.1255], ["Al", "8e", 0, 0.25, 0.7931]], "relaxed_in": "r²SCAN", "starting_structure": "a calculated one from the Materials Project"}, "values": {"plasma_frequency_eV": 8.71, "rms_fermi_velocity_1e5_m_per_s": 11.6, "resistivity_times_mean_free_path_1e-16_ohm_m2": 7.87, "lowest_plasma_frequency_eV": 8.25, "highest_plasma_frequency_eV": 8.94, "resistivity_times_mean_free_path_along_best_axis_1e-16_ohm_m2": 7.5, "resistivity_times_mean_free_path_along_worst_axis_1e-16_ohm_m2": 8.72}, "ground_state": {"method": "r²SCAN", "program": "dft", "energy_above_hull_meV_per_atom": 35, "magnetic_order": "none"}, "notes_on_the_results": {"notes": ["The plasma frequency is 8.94 eV in the ab plane and 8.25 along c, with a root mean square of 8.71.", "The resistivity times λ is 7.50 × 10⁻¹⁶ Ω m² in the ab plane and 8.72 along c, with a harmonic mean of 7.87.", "The remaining notes are on the crystal's structure and ground state.", "The crystal lies 35 meV per atom above another structure of this formula, one from the Materials Project in space group P6_3/mmc."]}, "run_times": {"this_property": ["r²SCAN single point with band energies (12 atoms, 200 k-points, bands at 51 k-points): 13 s on 4 vCPUs (Intel Xeon).", "r²SCAN single point with band energies, 12 runs (12 atoms, 200 k-points): from 6 s (bands at 106 k-points) to 30 s (bands at 1,872 k-points) on 16 vCPUs (AMD EPYC), summing to 2.8 min.", "BoltzTraP2, band interpolation and Boltzmann transport, 5 runs (12 atoms, 10 bands): from 19 s (51 irreducible k-points) to 49 s (1,872 irreducible k-points) on 4 vCPUs (AMD EPYC), summing to 2.4 min.", "BoltzTraP2, band interpolation and Boltzmann transport (12 atoms, 10 bands, 5,225 irreducible k-points): 2.9 min on 32 vCPUs (AMD EPYC).", "Together these used 2.5 vCPU-hours."]}}